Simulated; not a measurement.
{"formula": "Ta4Fe3", "space_group": "P6/mmm", "property": "relaxed structure and formation energy", "method": {"name": "r²SCAN", "program": "dft", "known_error": "On magnetic metals in our tests, it missed measured formation enthalpies by 0.08 eV per atom and volumes by 2% on average. Its competing phases and elements may have used any of our builds. Put on one zero, their energies agreed within 0.13 meV per atom in nine of ten, but about one magnetic run in fifty ended in another state."}, "notes": ["A learned potential took the relaxation's first steps, and DFT finished it. No distortion of lower symmetry was looked for, except any that an order of spins or orbitals brings, so the crystal may be unstable against one.", "The values with spin–orbit coupling rest on a further run, with no atom moved and the spins started along c. All the others leave it out.", "The hull is built from a list of measured and predicted phases of these elements, in the same method. Most of those were relaxed by a learned potential and then loosely by DFT, which in a few left the potential's cell as it was.", "In our tests the cohesive energies of 22 transition metals missed by 0.4 eV per atom on average, and a compound carries its elements' errors in proportion.", "The states at the Fermi level are averaged over about 0.1 eV.", "A label such as Ta1 counts that element's sites, in the structure's order.", "The formation energy is relative to bcc Ta and ferromagnetic bcc Fe.", "Our list of phases has no other structure of this formula, so none was compared.", "r²SCAN puts the magnetic metals Cr, Fe and Co too low in energy beside many of their compounds, so one that has been made can seem unstable, most of all where that element is among its competing phases. In our tests, the formation energies of CoSb, Co₂P, Zr₂Co, HfCo₂, FeGe, FeSi and Cr₃Si lay about 0.1 to 0.2 eV per atom above measured ones, but those of Pt's alloys with Cr or Fe (CrPt₃, FePt, FePt₃ and Fe₃Pt) lay about as far below.", "r²SCAN can give a metal moments that are too large, or that the real one lacks, and can choose the wrong order."], "values": {"formation_energy_eV_per_atom": -0.067, "energy_above_hull_meV_per_atom": 17, "cohesive_energy_eV_per_atom": 6.61, "band_gap_eV": 0.0, "states_at_fermi_level_per_eV_per_atom": 0.72, "unenhanced_sommerfeld_coefficient_mJ_per_K2_per_mol_of_atoms": 1.71, "density_g_per_cm3": 14.12, "volume_Å3_per_atom": 14.98, "magnetic_order": "ferromagnetic", "kind_of_order_is_decided_in_this_method": true, "net_moment_μB_per_formula_unit": 4.82, "formation_energy_with_spin_orbit_eV_per_atom": -0.073, "band_gap_with_spin_orbit_eV": 0.0, "states_at_fermi_level_with_spin_orbit_per_eV_per_atom": 0.77, "dimensions_of_bonding": 3, "is_polar": false, "nearest_neighbours_Å": {"Fe–Fe": 2.44, "Ta–Ta": 2.52}, "neighbours": {"Ta1": "9 Ta (3 at 2.82 and 6 at 3.09 Å) and 6 Fe at 2.91 Å", "Ta2": "8 Ta (1 at 2.52, 1 at 2.56 and 6 at 3.09 Å) and 6 Fe at 2.76 Å", "Fe": "4 Fe at 2.44 Å and 8 Ta (4 at 2.76 and 4 at 2.91 Å) [icosahedron]"}, "lowest_mixture_of_other_formulas": [{"formula": "Ta7Fe6", "space_group": "R-3m", "share_of_atoms": 0.929, "formation_energy_eV_per_atom": -0.089, "structure_is_from": "the Materials Project"}, {"formula": "Ta", "space_group": "P-42_1m", "share_of_atoms": 0.071, "formation_energy_eV_per_atom": -0.01, "lies_below_the_elements_reference": true, "structure_is_from": "the Materials Project"}], "energy_above_that_mixture_meV_per_atom": 17}, "structure": {"cell": {"a": 4.879, "c": 5.085}, "sites": [["Ta", "2c", "1/3", "2/3", 0], ["Ta", "2e", 0, 0, 0.2481], ["Fe", "3g", 0.5, 0, 0.5]], "relaxed_in": "r²SCAN", "before_relaxation": {"source": "a calculated one, made by putting other elements into a structure from the Materials Project or the Crystallography Open Database and relaxing it with the learned potential PET-OMat", "space_group": "P6/mmm", "cell": {"a": 4.87, "c": 5.099}, "sites": [["Ta", "2c", "1/3", "2/3", 0], ["Ta", "2e", 0, 0, 0.2511], ["Fe", "3g", 0.5, 0, 0.5]]}}, "notes_on_the_results": {"notes": ["The relaxed crystal is itself among the listed phases, one from Alexandria."]}, "run_times": {"relaxation_and_ground_state": ["r²SCAN single point, 11 runs: from 5 s (7 atoms, 8×8×8 k-mesh, light settings) to 2.7 min (14 atoms, 256 k-points, spin-polarised, light settings) on 4 vCPUs, summing to 7.3 min.", "r²SCAN single point, 5 runs (spin-polarised): from 15 s to 20 s (both of those: 14 atoms, 256 k-points, light settings) on 16 vCPUs (AMD EPYC), summing to 85 s.", "r²SCAN relaxation (7 atoms, 8×8×8 k-mesh, spin-polarised, 6 steps): 12 s on 16 vCPUs (AMD EPYC).", "r²SCAN relaxation, 2 runs (spin-polarised): 22 s (7 atoms, 10×10×10 k-mesh, 6 steps) and 43 s (14 atoms, 500 k-points, 5 steps) on 4 vCPUs.", "r²SCAN single point (7 atoms, 8×8×8 k-mesh, spin-polarised, light settings): 2.3 min on 4 vCPUs (Intel Xeon Platinum 8175M).", "r²SCAN single point (14 atoms, 256 k-points, spin-polarised, light settings): 2.3 min on 16 vCPUs (AMD EPYC).", "r²SCAN relaxation (7 atoms, 8×8×8 k-mesh, spin-polarised, 6 steps): 16 min on 4 vCPUs (AMD EPYC 7R43).", "r²SCAN single point with band energies (7 atoms, 10×10×10 k-mesh, bands at 186 k-points, spin-polarised): 34 s on 4 vCPUs (Intel Xeon 6975P-C).", "r²SCAN single point with density of states (7 atoms, 6×6×6 k-mesh, 12×12×12 k-mesh for the density of states, spin-polarised): 33 s on 4 vCPUs (Intel Xeon Platinum 8259CL).", "r²SCAN+SOC single point with density of states (7 atoms, 6×6×6 k-mesh, 12×12×12 k-mesh for the density of states): 4.4 min on 4 vCPUs (Intel Xeon 6975P-C).", "Together these used 3.2 vCPU-hours."]}}